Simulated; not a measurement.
{"formula": "Mg2Te3O8", "space_group": "C2/c", "property": "relaxed structure and formation energy", "method": {"name": "r²SCAN", "program": "our DFT code", "known_error": "On oxides and halides in our tests, it missed measured formation enthalpies by 0.07 eV per atom and volumes by 1% on average. Its competing phases and elements may have used any of our builds. Put on one zero, their energies agreed within 0.13 meV per atom in nine of ten, but about one magnetic run in fifty ended in another state."}, "notes": ["A learned potential took the relaxation's first steps, and DFT finished it. No distortion of lower symmetry was looked for, except any that an order of spins or orbitals brings, so the crystal may be unstable against one.", "The values with spin–orbit coupling rest on a further run, with no atom moved. All the others leave it out. In our tests on six compounds, our DFT code and VASP differed by 0.01 eV per atom on average in the coupling's effect on the formation energy.", "The hull is built from a list of measured and predicted phases of these elements, in the same method. Most of those were relaxed by a learned potential and then loosely by DFT, which in a few left the potential's cell as it was.", "A label such as Te1 counts that element's sites, in the structure's order.", "The formation energy is relative to hcp Mg, trigonal Te and O₂ molecules.", "Our list of phases has no other structure of this formula, so none was compared.", "The gap in r²SCAN is typically 20 to 30% too narrow, by our tests."], "structure": {"cell": {"a": 12.64, "b": 5.232, "c": 11.616, "beta": 98.52}, "sites": [["Mg", "8f", 0.2322, 0.1917, 0.3528], ["Te", "4e", 0, 0.8405, 0.25], ["Te", "8f", 0.1366, 0.1881, 0.0568], ["O", "8f", 0.0804, 0.0659, 0.3528], ["O", "8f", 0.1143, 0.1334, 0.636], ["O", "8f", 0.2005, 0.3544, 0.1926], ["O", "8f", 0.2369, 0.4916, 0.9733]], "relaxed_in": "r²SCAN", "before_relaxation": {"source": "a calculated one from the Materials Project", "space_group": "C2/c", "cell": {"a": 12.598, "b": 5.219, "c": 11.584, "beta": 98.43}, "sites": [["Mg", "8f", 0.2321, 0.1923, 0.3525], ["Te", "4e", 0, 0.8386, 0.25], ["Te", "8f", 0.1359, 0.1896, 0.0562], ["O", "8f", 0.0803, 0.0649, 0.3531], ["O", "8f", 0.1144, 0.1326, 0.6361], ["O", "8f", 0.1996, 0.3556, 0.1925], ["O", "8f", 0.2368, 0.4905, 0.9733]]}}, "values": {"formation_energy_eV_per_atom": -1.742, "energy_above_hull_meV_per_atom": 0, "cohesive_energy_eV_per_atom": 4.28, "band_gap_eV": 3.93, "gap_is_direct": false, "least_direct_gap_eV": 4.05, "density_g_per_cm3": 4.89, "volume_Å3_per_atom": 14.61, "magnetic_order": "none", "formation_energy_with_spin_orbit_eV_per_atom": -1.729, "band_gap_with_spin_orbit_eV": 3.91, "least_direct_gap_with_spin_orbit_eV": 4.02, "dimensions_of_bonding": 3, "is_polar": false, "nearest_neighbours_Å": {"Te–O": 1.87, "Mg–O": 2.03}, "neighbours": {"Mg": "6 O at 2.03 to 2.26 Å [MgO₆ octahedron, uneven bonds, angles 72 to 105°]", "Te1": "4 O (2 at 1.87 and 2 at 2.10 Å, the nearest two 102° apart)", "Te2": "4 O (3 at 1.88 to 1.96 and 1 at 2.33 Å)", "O1": "1 Te at 1.87 Å and 1 Mg at 2.03 Å", "O2": "2 Te at 1.96 and 2.10 Å and 1 Mg at 2.13 Å", "O3": "1 Te at 1.88 Å and 2 Mg at 2.03 and 2.06 Å", "O4": "2 Te at 1.93 and 2.33 Å and 2 Mg at 2.16 and 2.26 Å"}, "shortest_distances_of_other_pairs_Å": {"Mg–Mg": 3.44}, "lowest_mixture_of_other_formulas": [{"formula": "MgTe2O5", "space_group": "Pbcn", "share_of_atoms": 0.821, "formation_energy_eV_per_atom": -1.603, "structure_is_from": "the Materials Project"}, {"formula": "Mg3TeO6", "space_group": "R-3", "share_of_atoms": 0.171, "formation_energy_eV_per_atom": -2.336, "structure_is_from": "the Materials Project"}, {"formula": "Te", "share_of_atoms": 0.009}], "energy_above_that_mixture_meV_per_atom": -27}, "notes_on_the_results": {"notes": ["Through its 6 O, Mg shares edges with 1 Mg and 2 Te, and corners with 2 Mg (Mg–O–Mg 124°) and 5 Te. Through its 4 O, Te1 shares corners with 4 Mg and 2 Te (Te–O–Te 121°). Through its 4 O, Te2 shares edges with 2 Mg and 1 Te, and corners with 3 Mg and 1 Te (Te–O–Te 121°).", "The relaxed crystal is itself among the listed phases, one from the Materials Project, and the Materials Project or the COD lists a sample in its space group.", "No moments survive from a start with parallel spins.", "The band gap is indirect, from the zone-boundary point k = (0.5, 0.5, −0.5) to the zone-boundary point k = (1, 0, 0). The least direct gap lies at the zone-boundary point k = (0.5, 0.5, −0.5). Here k is in the reciprocal axes of the conventional cell."]}, "run_times": {"relaxation_and_ground_state": ["The learned potential PET-MAD, first guess at the structure, which DFT may not use (26 atoms): 14 s on 4 vCPUs (Intel Xeon).", "Our DFT code, r²SCAN single point, 3 runs (26 atoms): from 20 s (98 k-points) to 28 s (24 k-points, spin-polarised) on 4 vCPUs, summing to 71 s.", "Our DFT code, r²SCAN relaxation (26 atoms, 24 k-points, 7 steps): 26 s on 4 vCPUs (Intel Xeon 6975P-C).", "Our DFT code, r²SCAN single point with band energies, 2 runs (26 atoms, 24 k-points): 15 s (bands at 28 k-points) and 47 s (bands at 64 k-points) on 4 vCPUs.", "Our DFT code, r²SCAN+SOC single point with band energies (26 atoms, 24 k-points, bands at 10 k-points): 32 s on 4 vCPUs (AMD EPYC 9R45).", "Together these used 14 vCPU-minutes."]}}